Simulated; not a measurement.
{"material": "amorphous SiO₂/largely crystalline HfO₂ with an oxide layer of 75% Sc and 25% Ti", "family": "dipole layers between amorphous silica and largely crystalline hafnia", "design": {"dopant": "Ti", "codopant": "Sc", "share": 75}, "added_cations_1e14_per_cm2": {"Sc": 5.44, "Ti": 1.81}, "method": "Learned potentials made this structure. NEP89 quenched the two films, and PET-MAD relaxed them, and then, with every mass set to 25 u, melted the middle of the stack at 5000 K, held it at 3200 K for 4.5 ps, cooled it to 1400 K in 9 ps and then to 100 K, and relaxed it. r²SCAN at 500 eV (PAW, Γ point, dipole correction) then relaxed it for up to 12 steps, towards 0.12 eV/Å. Atoms tagged 0 stayed where the potentials put them, and those tagged 2 moved as one body. The undoped stacks' and crystalline oxides' values were calculated beforehand in the DFT code, with the same PAW files. A threshold shift is the vacuum step of a blank, which is the same stack with a layer of HfO₂, less this stack's.", "check_against_measurements": "This method missed its check: for six elements, differences between mean shifts were 0.32 V off, where 0.25 was allowed and predicting no change gives 0.44. That supports a large change's direction, and not its size. The other quantities are unchecked. Measured with Sc alone, in other stacks: −0.05 V for a whole film of its oxide, with fixed charge taken out (Adachi et al., ECS Transactions 11(4), 157, 2007). Measured with Ti alone, in other stacks: about +0.25 V for 1 nm of its oxide (Maeng et al., Applied Physics Letters 96, 082905, 2010).", "limits": "There is no silicon channel, gate metal or fixed charge, and the layer was put at the interface by hand. The potentials have no explicit long-range electrostatics. PET-MAD's energies favour large dipoles more than r²SCAN's do, so it probably exaggerates differences between layers. The slab's free faces can set its gap. The melt's height is fixed by an assumed volume for each oxide, which the added thickness mostly repeats.", "note": "This is one small glass. Its step scatters from glass to glass by 0.6 to 1.2 V, depending on the layer, so only the mean of many is a prediction. A state's shares are as the DFT code divides it among the atoms, and another division would give other shares.", "zero_of_the_shifts": "The blank only adds HfO₂ to HfO₂, which should shift nothing, yet its vacuum step lies 0.26 ± 0.05 V from that of the stack with no layer, for an unknown cause. So the zero of these shifts is unsure by about that much, and those from the blank were mostly more negative than the measured ones. This layer's mean shift is negative from the blank and positive from the stack with no layer, so the calculation doesn't show which way it moves a threshold.", "threshold_shift_of_all_cells_V": {"mean": -0.134, "standard_error": 0.06, "cells": 128, "mean_from_the_stack_with_no_layer": 0.131}, "r2SCAN": {"vacuum_step_hafnia_less_silica_eV": -1.665, "slab_gap_eV": 3.371, "highest_filled_state_shares": {"Si": 0.0, "O": 0.96, "Hf": 0.04, "Sc": 0.0, "Ti": 0.0}, "lowest_empty_state_shares": {"Si": 0.0, "O": 0.21, "Hf": 0.08, "Sc": 0.0, "Ti": 0.71}, "threshold_shift_V": -0.268, "largest_force_left_eV_per_angstrom": 0.076, "dopants": {"Sc": {"effective_coordination_number": 4.34, "oxygen_bond_angstrom": 2.03, "share_of_its_oxygens_on_Si": 0.5, "share_of_its_oxygens_on_Hf": 0.55}, "Ti": {"effective_coordination_number": 4.08, "oxygen_bond_angstrom": 1.841, "share_of_its_oxygens_on_Si": 0.22, "share_of_its_oxygens_on_Hf": 0.67}}, "Si_O_Si_bridges": 41, "oxygens_on_one_Si": 14, "O_O_bonds": 0}, "structure_from_the_learned_potentials": {"cell_angstrom": [10.5, 10.5, 29.0], "elements": "Si O O O O Si Si O O O Si O Si O O Si Si O Si Si O O O O O O O Si O O Si O O O O O O O Si O Si Si O O Si O Si O O O O Si O O O O Si O O O Si O O Si O O Si O O Si Si Si O Hf Hf O O O O O O O O Hf O Hf O O O O O Hf O Hf O Hf O O O O O Hf Hf O O Hf Hf O O O O O Hf Hf O O O O Hf Hf O O O O Hf Hf O O O O Hf Hf O O Hf Hf O Hf Hf O O O Hf O O Sc Sc O O O O O Ti O O Sc O O O Sc Sc Ti O O Sc", "tags": "000001011011011100101010101100101100001101100101011011011110000110100100221222121111112221212121122121112212111222111122122112111222222112212211111111111111111111111", "positions_angstrom": [[2.89, 8.423, 5.898], [7.888, 6.806, 6.246], [8.286, 2.009, 7.224], [9.665, 8.575, 5.75], [4.387, 8.602, 5.322], [7.78, 4.603, 16.363], [6.776, 9.222, 8.779], [4.162, 3.464, 9.875], [6.842, 6.9, 12.839], [8.072, 8.752, 7.916], [0.26, 8.298, 10.84], [9.86, 4.368, 10.66], [1.938, 3.24, 6.965], [7.205, 0.184, 9.337], [6.893, 4.236, 12.732], [9.103, 5.671, 10.03], [1.843, 8.073, 8.439], [3.144, 2.26, 6.485], [6.634, 5.566, 11.882], [1.388, 6.0, 6.44], [6.181, 2.111, 10.658], [4.971, 0.527, 5.733], [6.55, 9.177, 14.31], [1.742, 9.541, 5.541], [7.617, 5.658, 10.638], [8.966, 5.626, 8.434], [9.916, 6.976, 10.467], [6.23, 3.48, 13.994], [0.643, 9.047, 7.898], [0.4, 2.81, 6.661], [10.084, 0.636, 10.184], [2.182, 4.626, 6.202], [0.475, 8.377, 12.429], [7.639, 3.582, 17.627], [7.006, 9.18, 5.488], [5.868, 2.868, 6.177], [1.496, 6.551, 7.971], [10.315, 5.756, 6.142], [1.715, 5.658, 13.886], [6.384, 8.349, 10.054], [8.16, 8.385, 6.321], [7.253, 0.905, 10.766], [6.86, 10.453, 12.022], [10.125, 0.452, 6.27], [8.85, 5.644, 6.811], [0.823, 0.88, 11.214], [0.329, 9.528, 6.36], [1.707, 8.245, 10.036], [4.987, 1.571, 8.236], [8.812, 1.368, 10.941], [10.365, 2.886, 12.953], [9.874, 1.693, 7.242], [9.86, 9.536, 10.257], [0.529, 5.331, 12.83], [2.157, 7.042, 5.462], [4.09, 7.901, 11.695], [3.711, 6.344, 11.576], [1.766, 3.54, 11.191], [2.843, 5.672, 10.33], [5.635, 9.435, 7.652], [4.702, 1.822, 6.644], [6.578, 3.609, 8.538], [3.113, 8.473, 7.515], [0.365, 4.02, 11.874], [7.156, 1.109, 18.973], [1.97, 3.516, 8.55], [2.67, 4.071, 9.935], [10.328, 1.296, 8.727], [8.047, 4.34, 6.347], [5.463, 2.699, 9.33], [7.188, 3.207, 7.069], [5.518, 9.542, 6.039], [3.51, 2.131, 21.85], [0.01, 0.66, 23.243], [2.14, 0.44, 15.894], [7.006, 2.13, 21.854], [5.255, 4.618, 23.62], [5.261, 7.059, 23.671], [5.186, 8.803, 20.055], [5.262, 9.867, 23.616], [6.58, 4.504, 15.256], [6.941, 2.079, 14.071], [8.883, 7.844, 15.531], [3.459, 9.78, 19.385], [6.789, 8.442, 17.835], [0.048, 9.641, 19.337], [0.007, 4.658, 21.663], [0.004, 7.382, 21.857], [0.015, 9.909, 21.659], [1.529, 3.413, 20.029], [1.762, 9.864, 23.614], [8.731, 7.599, 17.63], [3.507, 4.659, 21.664], [5.003, 6.887, 17.673], [0.008, 2.133, 21.857], [7.084, 4.534, 19.499], [1.773, 8.851, 20.048], [3.508, 7.379, 21.86], [8.756, 4.618, 23.618], [8.731, 8.732, 19.949], [7.012, 7.378, 21.851], [1.508, 2.095, 18.56], [3.723, 3.805, 15.903], [1.797, 10.482, 18.017], [1.762, 1.806, 23.666], [3.511, 0.66, 23.241], [5.694, 9.705, 16.207], [8.754, 7.062, 23.678], [8.85, 3.487, 20.039], [7.315, 0.455, 16.153], [9.11, 9.747, 17.754], [3.514, 9.904, 21.659], [7.008, 5.912, 23.247], [8.756, 3.248, 22.145], [7.403, 6.153, 16.792], [4.924, 2.784, 17.175], [3.994, 10.471, 15.63], [1.24, 6.816, 14.923], [7.007, 0.662, 23.245], [8.758, 8.498, 22.142], [3.453, 1.415, 19.268], [1.756, 4.614, 23.619], [8.762, 9.871, 23.61], [5.594, 3.202, 19.897], [10.324, 4.644, 19.568], [1.757, 8.495, 22.142], [0.264, 7.746, 17.996], [10.239, 1.613, 16.306], [3.734, 5.58, 16.827], [5.256, 1.811, 23.673], [5.257, 3.25, 22.145], [5.261, 8.496, 22.144], [1.752, 7.057, 23.672], [7.009, 9.908, 21.662], [0.003, 5.91, 23.248], [6.904, 9.686, 19.484], [8.869, 5.94, 18.987], [1.759, 3.248, 22.143], [3.505, 5.91, 23.25], [2.314, 2.431, 16.637], [8.756, 1.811, 23.672], [7.009, 4.656, 21.663], [8.673, 1.171, 17.484], [5.84, 5.967, 19.164], [5.151, 10.444, 18.149], [10.456, 8.482, 14.304], [1.815, 7.624, 16.774], [3.466, 8.167, 17.939], [5.345, 7.689, 15.854], [1.948, 4.358, 14.877], [10.256, 1.144, 19.092], [9.201, 4.507, 15.648], [5.192, 1.88, 18.647], [4.621, 3.439, 14.19], [1.238, 9.186, 15.681], [7.037, 7.233, 14.841], [1.718, 1.1, 14.075], [5.11, 5.537, 11.42], [9.635, 10.438, 13.733], [5.91, 8.581, 11.922], [0.317, 3.44, 15.825], [0.352, 1.115, 12.95], [0.419, 3.829, 17.829], [3.04, 5.947, 13.028], [7.656, 0.319, 13.976]]}, "structure_after_r2SCAN": {"cell_angstrom": [10.5, 10.5, 29.0], "elements": "Si O O O O Si Si O O O Si O Si O O Si Si O Si Si O O O O O O O Si O O Si O O O O O O O Si O Si Si O O Si O Si O O O O Si O O O O Si O O O Si O O Si O O Si O O Si Si Si O Hf Hf O O O O O O O O Hf O Hf O O O O O Hf O Hf O Hf O O O O O Hf Hf O O Hf Hf O O O O O Hf Hf O O O O Hf Hf O O O O Hf Hf O O O O Hf Hf O O Hf Hf O Hf Hf O O O Hf O O Sc Sc O O O O O Ti O O Sc O O O Sc Sc Ti O O Sc", "tags": "000001011011011100101010101100101100001101100101011011011110000110100100221222121111112221212121122121112212111222111122122112111222222112212211111111111111111111111", "positions_angstrom": [[2.89, 8.423, 5.898], [7.888, 6.806, 6.246], [8.286, 2.009, 7.224], [9.665, 8.575, 5.75], [4.387, 8.602, 5.322], [7.899, 4.53, 16.191], [6.776, 9.222, 8.779], [4.171, 3.459, 9.873], [6.853, 6.904, 12.748], [8.072, 8.752, 7.916], [0.309, 8.286, 10.819], [9.87, 4.356, 10.68], [1.938, 3.24, 6.965], [7.221, 0.19, 9.315], [6.946, 4.259, 12.609], [9.153, 5.668, 10.015], [1.843, 8.073, 8.439], [3.144, 2.26, 6.485], [6.656, 5.589, 11.781], [1.388, 6.0, 6.44], [6.203, 2.119, 10.646], [4.971, 0.527, 5.733], [6.731, 9.138, 14.194], [1.742, 9.541, 5.541], [7.66, 5.712, 10.571], [8.966, 5.626, 8.434], [9.991, 6.956, 10.442], [6.354, 3.418, 13.843], [0.643, 9.047, 7.898], [0.4, 2.81, 6.661], [10.103, 0.624, 10.173], [2.182, 4.626, 6.202], [0.58, 8.328, 12.392], [7.813, 3.509, 17.458], [7.006, 9.18, 5.488], [5.868, 2.868, 6.177], [1.496, 6.551, 7.971], [10.315, 5.756, 6.142], [1.833, 5.637, 13.819], [6.388, 8.351, 10.052], [8.16, 8.385, 6.321], [7.278, 0.919, 10.734], [6.894, 10.455, 11.976], [10.125, 0.452, 6.27], [8.85, 5.644, 6.811], [0.88, 0.889, 11.15], [0.329, 9.528, 6.36], [1.753, 8.268, 10.028], [4.987, 1.571, 8.236], [8.84, 1.362, 10.937], [10.467, 2.883, 12.98], [9.874, 1.693, 7.242], [9.883, 9.526, 10.284], [0.602, 5.336, 12.808], [2.157, 7.042, 5.462], [4.099, 7.918, 11.646], [3.751, 6.361, 11.492], [1.798, 3.539, 11.179], [2.848, 5.679, 10.283], [5.635, 9.435, 7.652], [4.702, 1.822, 6.644], [6.578, 3.609, 8.538], [3.113, 8.473, 7.515], [0.408, 4.019, 11.869], [7.369, 1.069, 18.808], [1.97, 3.516, 8.55], [2.686, 4.072, 9.917], [10.328, 1.296, 8.727], [8.047, 4.34, 6.347], [5.468, 2.698, 9.323], [7.188, 3.207, 7.069], [5.518, 9.542, 6.039], [3.741, 2.09, 21.652], [0.24, 0.62, 23.045], [2.364, 0.411, 15.718], [7.236, 2.089, 21.656], [5.486, 4.577, 23.422], [5.492, 7.018, 23.473], [5.41, 8.76, 19.864], [5.492, 9.826, 23.418], [6.638, 4.41, 15.152], [7.202, 2.094, 13.902], [9.04, 7.798, 15.417], [3.675, 9.739, 19.208], [6.989, 8.384, 17.665], [0.261, 9.599, 19.144], [0.238, 4.618, 21.465], [0.235, 7.341, 21.66], [0.246, 9.869, 21.461], [1.747, 3.373, 19.824], [1.993, 9.824, 23.416], [8.907, 7.539, 17.492], [3.738, 4.618, 21.466], [5.208, 6.818, 17.529], [0.239, 2.092, 21.659], [7.306, 4.479, 19.322], [1.992, 8.803, 19.854], [3.739, 7.339, 21.662], [8.987, 4.577, 23.42], [8.947, 8.659, 19.763], [7.243, 7.337, 21.654], [1.695, 2.059, 18.361], [3.914, 3.746, 15.734], [1.998, 10.441, 17.842], [1.993, 1.765, 23.468], [3.742, 0.619, 23.043], [5.89, 9.654, 16.074], [8.985, 7.022, 23.48], [9.082, 3.444, 19.845], [7.498, 0.429, 15.994], [9.271, 9.718, 17.604], [3.745, 9.864, 21.461], [7.239, 5.871, 23.049], [8.987, 3.207, 21.947], [7.553, 6.083, 16.632], [5.111, 2.706, 16.988], [4.21, 10.437, 15.472], [1.373, 6.772, 14.879], [7.238, 0.622, 23.048], [8.988, 8.457, 21.944], [3.654, 1.369, 19.075], [1.986, 4.574, 23.421], [8.993, 9.83, 23.413], [5.801, 3.157, 19.715], [10.549, 4.605, 19.374], [1.988, 8.455, 21.944], [0.448, 7.727, 17.843], [10.443, 1.558, 16.135], [3.966, 5.501, 16.684], [5.487, 1.77, 23.475], [5.488, 3.209, 21.947], [5.492, 8.455, 21.946], [1.983, 7.016, 23.474], [7.239, 9.867, 21.464], [0.234, 5.87, 23.05], [7.131, 9.646, 19.305], [9.064, 5.874, 18.799], [1.99, 3.207, 21.945], [3.736, 5.869, 23.052], [2.517, 2.382, 16.459], [8.987, 1.77, 23.474], [7.24, 4.615, 21.466], [8.862, 1.142, 17.321], [6.083, 5.928, 19.016], [5.376, 10.4, 17.997], [10.599, 8.472, 14.255], [2.019, 7.622, 16.654], [3.688, 8.124, 17.78], [5.516, 7.642, 15.713], [2.114, 4.318, 14.76], [10.46, 1.104, 18.9], [9.298, 4.43, 15.439], [5.393, 1.836, 18.473], [4.749, 3.285, 14.008], [1.456, 9.168, 15.543], [7.196, 7.194, 14.715], [1.945, 1.075, 13.907], [5.148, 5.567, 11.287], [9.803, 10.414, 13.668], [5.916, 8.61, 11.911], [0.441, 3.389, 15.605], [0.496, 1.113, 12.899], [0.597, 3.781, 17.626], [3.149, 5.929, 12.961], [7.824, 0.294, 13.852]]}, "run_times": ["melt and quench of 2 cells with the learned potential PET-MAD, 64 runs (165 atoms): 2,443 to 5,454 s each on 4 vCPUs (AMD EPYC, Intel Xeon).", "r²SCAN relaxation, 128 runs (165 atoms): 82 to 1,142 s each on 16 vCPUs (AMD EPYC, Intel Xeon).", "HSE06 single point, 4 runs (165 atoms): 401 to 666 s each on 16 vCPUs (AMD EPYC)."]}